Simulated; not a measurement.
{"formula": "BaPd2GeSb", "space_group": "P4/nmm", "property": "electric field gradients and quadrupole couplings", "method": {"name": "r²SCAN", "program": "our DFT code", "known_error": "In our tests on 74 crystals, 83 quadrupole couplings of various elements lay typically 10% from the measured ones, and within 25% four times in five, though small ones can be far off."}, "notes": ["The gradients are for atoms at rest. Vzz is the tensor's principal value of largest size. A coupling is the size of eQVzz/h, for the isotope's tabulated quadrupole moment Q (Stone, IAEA, INDC(NDS)-0833, 2021). A site's number counts its element's sites in the structure's order.", "Spin–orbit coupling is left out, which can move the gradients at and beside Sb. In our tests it moved some heavy elements' by next to nothing, and Bi's in Bi₂Se₃ by over half."], "caution": "Some of these results are doubtful; see the notes after them.", "structure": {"origin_choice": 2, "cell": {"a": 4.633, "c": 10.626}, "sites": [["Ba", "2c", 0.25, 0.25, 0.2594], ["Pd", "2a", 0.75, 0.25, 0], ["Pd", "2c", 0.25, 0.25, 0.6085], ["Ge", "2b", 0.75, 0.25, 0.5], ["Sb", "2c", 0.25, 0.25, 0.8701]], "relaxed_in": "r²SCAN", "starting_structure": "a calculated one from the Open Quantum Materials Database"}, "values": {"sites": {"Ba": {"Vzz_1e21_V_per_m2": 0.31, "asymmetry": 0.0, "isotope": "137Ba", "quadrupole_coupling_size_MHz": 1.79, "highest_NQR_line_MHz": 0.893}, "Pd1": {"Vzz_1e21_V_per_m2": 2.17, "asymmetry": 0.0, "isotope": "105Pd", "quadrupole_coupling_size_MHz": 34.6, "highest_NQR_line_MHz": 10.4}, "Pd2": {"Vzz_1e21_V_per_m2": null}, "Ge": {"Vzz_1e21_V_per_m2": -8.63, "asymmetry": 0.0, "isotope": "73Ge", "quadrupole_coupling_size_MHz": 40.9, "highest_NQR_line_MHz": 6.81}, "Sb": {"Vzz_1e21_V_per_m2": 8.67, "asymmetry": 0.0, "Vzz_axis": "along c (towards a neighbouring Pd)", "isotope": "121Sb", "quadrupole_coupling_size_MHz": 114, "highest_NQR_line_MHz": 34.1}}}, "ground_state": {"method": "r²SCAN", "program": "our DFT code", "energy_above_hull_meV_per_atom": 30, "magnetic_order": "none"}, "notes_on_the_results": {"notes": ["In 10²¹ V/m², Vzz comes out as −0.41 (asymmetry 0.00) at Pd2. That isn't given as a value, since it changes much with the k-points.", "By Löwdin's projections, Sb's p orbital along the axis of Vzz holds 1.11 electrons, and the two across it 1.19 each on average. These counts move charge from anions to cations, so they compare only between sites with like neighbours, and to about 0.03 electron. In our tests an imbalance of under 0.2 electron followed the gradient poorly.", "The gradient at Pd1 is what is left of large parts that cancel. In our repeats of gradients over 0.3 × 10²¹ V/m² that passed our other checks, our DFT code's and VASP's sizes differed by over a quarter at 3 of 36 sites of Pd and 12 of 55 of Pt.", "At Ba, Pd1 and Ge, a coarser mesh of k-points may change the gradient by up to a quarter, or by 0.04 × 10²¹ V/m² where it is small."]}, "run_times": {"this_property": ["Our DFT code, r²SCAN single point with electric field gradients (10 atoms, 1,690 k-points): 18 s on 16 vCPUs (AMD EPYC).", "Our DFT code, r²SCAN single point with electric field gradients (10 atoms, 784 k-points): 35 s on 4 vCPUs (AMD EPYC).", "Our DFT code, r²SCAN single point (10 atoms, 384 k-points): 29 s on 4 vCPUs (AMD EPYC).", "Together these used 9.1 vCPU-minutes."]}}